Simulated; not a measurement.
{"formula": "Ce4CS3", "space_group": "P2/c", "property": "Bader charges", "method": {"name": "r²SCAN, with Bader's analysis of the density", "program": "our DFT code", "known_error": "In our tests on over 100 crystals, our DFT code's and VASP's mean charges of an element differed by 0.01 e in the median, and by about 0.3 e at most, in perchlorates, where our DFT code's match a calculation with all the electrons."}, "notes": ["Sites are numbered by element in the order of the structure's list, and are given only where an element's atoms differ by 0.05 e or more.", "A Bader charge is not an oxidation state: in a salt it's usually smaller, and in an alloy it also counts how the atoms share the space.", "Our own script averages the atoms' charges, and gives any maximum of the density on a bond between two like atoms of a non-metal or metalloid to those atoms.", "Electrons between the atoms, as in an electride, count as an atom's unless the density has a maximum there.", "The remaining notes are on the crystal's structure and ground state.", "r²SCAN leaves the 4f electron of trivalent Ce at the Fermi level, which can make an insulator a metal. A partly filled 4f shell has several states in r²SCAN, and a calculation can end in one that is up to 0.1 eV per atom above the lowest.", "r²SCAN can give a metal moments that are too large, or that the real one lacks, and can choose the wrong order."], "caution": "The crystal's structure or ground state is in some doubt; see the notes after the results.", "structure": {"cell": {"a": 7.042, "b": 8.092, "c": 6.926, "beta": 109.46}, "sites": [["Ce", "4g", 0.2214, 0.1104, 0.0027], ["Ce", "4g", 0.2343, 0.3558, 0.481], ["C", "2e", 0, 0.1289, 0.25], ["S", "2e", 0, 0.6252, 0.25], ["S", "2f", 0.5, 0.3758, 0.25], ["S", "2f", 0.5, 0.8749, 0.25]], "relaxed_in": "r²SCAN", "starting_structure": "a calculated one from the Alexandria database"}, "values": {"mean_charges_e": {"Ce": 1.61, "C": -2.07, "S": -1.46}, "charges_of_unlike_sites_e": {"S1": -1.49, "S2": -1.43, "S3": -1.46}, "mean_basin_volumes_Å3": {"Ce": 21.1, "C": 20.5, "S": 27.1}}, "ground_state": {"method": "r²SCAN", "program": "our DFT code", "energy_above_hull_meV_per_atom": 0, "magnetic_order": "antiferromagnetic", "kind_of_order_is_decided_in_this_method": false}, "notes_on_the_results": {"notes": ["The remaining notes are on the crystal's structure and ground state.", "The magnetic order is undecided, since the lowest states are too close to rank with confidence."]}, "run_times": {"this_property": ["Our DFT code, r²SCAN single point with Bader charges (32 atoms, 108 k-points, spin-polarised): 39 min on 16 vCPUs (Intel Xeon)."]}}